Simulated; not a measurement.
{"formula": "YAg8", "space_group": "I4/mmm", "property": "plasma frequency and Fermi velocity", "method": {"name": "r²SCAN", "program": "The DFT code and BoltzTraP2 26.3.1", "known_error": "In our tests on 28 metals, its plasma frequencies missed the measured ones by 13% in the median and were mostly too high, most of all in the magnets Fe and FeSn, at 1.7 and 2.6 times the measured."}, "notes": ["BoltzTraP2 interpolated the bands from 120 irreducible k-points. The sums over the Fermi surface are at 300 K, without spin–orbit coupling. The plasma frequency is Drude's, unscreened. All electrons are taken to have one mean free path λ, which isn't calculated. Correlations that make electrons heavier are left out."], "structure": {"cell": {"a": 8.81, "c": 4.31}, "sites": [["Y", "2a", 0, 0, 0], ["Ag", "8h", 0.3277, 0.3277, 0], ["Ag", "8i", 0.3388, 0, 0]], "relaxed_in": "r²SCAN", "starting_structure": "a calculated one from the Alexandria database"}, "values": {"plasma_frequency_eV": 4.81, "rms_fermi_velocity_1e5_m_per_s": 7.21, "resistivity_times_mean_free_path_1e-16_ohm_m2": 16.3, "lowest_plasma_frequency_eV": 4.43, "highest_plasma_frequency_eV": 5.51, "resistivity_times_mean_free_path_along_best_axis_1e-16_ohm_m2": 12.8, "resistivity_times_mean_free_path_along_worst_axis_1e-16_ohm_m2": 18.9}, "ground_state": {"method": "r²SCAN", "program": "dft", "energy_above_hull_meV_per_atom": 77, "magnetic_order": "none"}, "notes_on_the_results": {"notes": ["The plasma frequency is 4.43 eV in the ab plane and 5.51 along c, with a root mean square of 4.81. On their own k-mesh, these sums have 0.32 states per eV and atom at the Fermi level.", "The resistivity times λ is 18.9 × 10⁻¹⁶ Ω m² in the ab plane and 12.8 along c, with a harmonic mean of 16.3."]}, "run_times": {"this_property": ["r²SCAN single point with band energies (9 atoms, 320 k-points, bands at 78 k-points): 29 s on 4 vCPUs (Intel Xeon).", "r²SCAN single point with band energies, 2 runs (9 atoms, 320 k-points): 12 s (bands at 120 k-points) and 25 s (bands at 320 k-points) on 16 vCPUs (Intel Xeon).", "BoltzTraP2, band interpolation and Boltzmann transport, 2 runs (9 atoms, 5 bands): 9 s (120 irreducible k-points) and 10 s (78 irreducible k-points) on 4 vCPUs (AMD EPYC).", "Together these used 13 vCPU-minutes."]}}